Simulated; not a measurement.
{"formula": "HfGeO4", "space_group": "I4_1/a", "property": "surface energy and band edges", "of": {"face": "(1 1 0)", "termination": "O, with O at 0.12 Å and HfGe at 0.33 Å beneath it as cut"}, "method": {"name": "r²SCAN on a slab, with HSE06 for the band edges that are marked so", "program": "our DFT code", "known_error": "In our tests on ten faces, ionisation energies were on average 0.4 eV off in HSE06 and 0.8 in r²SCAN, and up to 1.1 and 1.7 too low (MgO), and seven faces' affinities 0.3 and 0.4 eV off on average, and up to 0.9 and 1.2; the surface energy is untested."}, "notes": ["The band edges are the crystal's own, and leave out the face's states in the gap.", "The cut breaks 11.1 Hf–O (2.13 to 2.26 Å) and 5.5 Ge–O (1.77 Å) bonds per nm², for the two new faces together.", "The slab is bare and stoichiometric. A learned potential (PET-OMat) chose its cut and starting positions, from which r²SCAN relaxed it, with its middle held. A reconstruction may have been missed.", "The values leave out spin–orbit coupling.", "The remaining notes are on the crystal's structure and ground state.", "The gap in r²SCAN is typically 20 to 30% too narrow, by our tests."], "caution": "Some of these results are doubtful; see the notes after them.", "values": {"surface_energy_J_per_m2": 1.67, "ionisation_energy_eV": 7.91, "electron_affinity_eV": 2.91, "ionisation_energy_hse06_eV": 8.73, "electron_affinity_hse06_eV": 2.51, "gap_at_face_eV": 3.85, "filled_surface_states_above_valence_top_eV": 1.15, "tensile_surface_stress_averaged_over_directions_N_per_m": -0.4, "outer_atoms_move_out_from_slab_middle_A": {"O": 0.23}}, "structure": {"origin_choice": 2, "cell": {"a": 4.854, "c": 10.52}, "sites": [["Hf", "4a", 0, 0.25, 0.125], ["Ge", "4b", 0, 0.25, 0.625], ["O", "16f", 0.1725, 0.0182, 0.2933]], "relaxed_in": "r²SCAN", "starting_structure": "a measured one from the Crystallography Open Database", "slab": {"atoms": 60, "thickness_A": 17.2, "surface_cell": {"a": 6.28, "b": 6.28, "gamma": 113.7}}}, "ground_state": {"method": "r²SCAN", "program": "our DFT code", "energy_above_hull_meV_per_atom": 0, "magnetic_order": "none"}, "notes_on_the_results": {"notes": ["Relaxing forms new Ge–O bonds of 1.92 Å in place of severed ones.", "The surface stress isn't converged with thickness: a thinner slab gives -0.9 N/m.", "The remaining notes are on the crystal's structure and ground state.", "An estimate puts this formula's other structure higher. It rests on a stored DFT result in VASP's r²SCAN+D4, shifted by a fit to the scale of our DFT code's r²SCAN. Only the shift depends on a structure that a learned potential relaxed."]}, "run_times": {"this_property": ["The learned potential PET-OMat, first guess at the structure, which DFT may not use (12 atoms): 10 s on 4 vCPUs (AMD EPYC).", "The learned potential PET-OMat, screening and relaxations of candidate slabs, 3 runs (at most 128 atoms): from 75 s (1 face) to 6.8 min (12 faces) on 16 vCPUs, summing to 10 min.", "Our DFT code, r²SCAN relaxation in a fixed cell, 8 runs (cell with vacuum): from 24 s (24 atoms, 16 k-points, 6 steps) to 4.7 min (60 atoms, 9 k-points, 9 steps) on 16 vCPUs (AMD EPYC), summing to 16 min.", "Our DFT code, r²SCAN single point, 8 runs: from 3 s (12 atoms, 5×5×5 k-mesh) to 16 s (24 atoms, 25 k-points, cell with vacuum) on 4 vCPUs (AMD EPYC), summing to 77 s.", "Our DFT code, r²SCAN single point, 7 runs (cell with vacuum): from 13 s (36 atoms, 20 k-points) to 28 s (60 atoms, 20 k-points) on 16 vCPUs (AMD EPYC), summing to 2.7 min.", "Our DFT code, r²SCAN single point with band energies, 4 runs (cell with vacuum): from 25 s (36 atoms, 25 k-points, bands at 38 k-points) to 66 s (60 atoms, 20 k-points, bands at 29 k-points) on 16 vCPUs (AMD EPYC), summing to 3.6 min.", "Our DFT code, r²SCAN single point with band energies, 2 runs (12 atoms, bands at 1 k-point): 3 s (4×4×4 k-mesh) and 3 s (75 k-points) on 4 vCPUs (AMD EPYC).", "Our DFT code, HSE06 single point with band energies (12 atoms, 4×4×4 k-mesh, bands at 2 k-points): 30 s on 16 vCPUs (AMD EPYC).", "Our DFT code, HSE06 single point, 4 runs (cell with vacuum): from 59 s (24 atoms, 9 k-points) to 4.4 min (36 atoms, 4 k-points) on 16 vCPUs (AMD EPYC), summing to 9.5 min.", "Together these used 11 vCPU-hours.", "These runs were for 4 cuts of its faces together."]}}